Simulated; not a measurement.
{"material": "amorphous B₂O₃ on InAs", "family": "amorphous insulators on silicon, germanium and other cubic channels", "design": {"channel": "InAs", "host": "B", "guest": null, "share": 0.2, "nitrogen": 0}, "what": "one periodic stack of amorphous B₂O₃ and InAs(001), with two interfaces", "formula": "In48As40B78O129", "method": "A stack is periodic, with two abrupt interfaces on InAs(001), and has no native oxide, interlayer, hydrogen or fixed charge. Both of the channel's faces end in In. The insulator has just enough extra anions to take the electrons of the faces' cut bonds. The insulator was melted and quenched between the faces by the learned potential PET-MAD, with every mass set to 25 u, under restraints that keep the channel whole, its back bonds free of anions, the anions apart and the film unpolarised. Then r²SCAN relaxed it for up to about eight steps at one k-point, with the channel's inner planes held, and lined up the two sides by the potentials at their atoms. The insulator's edges are medians over 6 cells of the glass alone, which PET-MAD quenched and r²SCAN relaxed. They are from PBE0 with 1/ε∞ of exact exchange, in one snapshot of PET-MAD's zero-point and 300 K vibrations. The channel's edges are HSE06's at r²SCAN's lattice, with the valence edge raised as spin–orbit coupling raises r²SCAN's. The code is our DFT code, but for the channel's lattice and spin–orbit shift and the glass's ε∞, which are VASP's.", "check_against_measurements": {"summary": "This method failed its check, against internal photoemission from one group on 12 channels and photoemission from seven groups on silicon. Between channels, a change in the insulator's conduction edge over the channel's valence edge was 0.68 eV off (root mean square), where 0.5 was allowed and predicting no change gives 0.70. A change of insulator was 0.69 eV off for electrons, against 0.64, and 0.87 for holes, against 0.92. Without silica, both were about twice as far off as predicting no change. Against internal photoemission, the conduction edges of insulators other than silica lay 0.5 eV too low on silicon, on average, and 0.5 eV too high on germanium. Barriers for holes were 0.7 eV too high on average, and Al₂O₃'s and HfO₂'s on silicon 0.9 to 2.3 eV too high. Nine of the alloy channels weren't compared, SiGe among them. The channel's gap, which the barrier for electrons subtracts, is unchecked, as are the density, the permittivity and the bonds.", "properties": {}}, "caveats": ["The potential feels no long-range field, and it sets where the ions near the interface end up, and so the interface's dipole. Melting eight pairs again in r²SCAN moved their mean barriers by up to 0.7 eV, and the standard errors leave that out.", "A stack has a gap if r²SCAN gives it over 0.3 eV at its one k-point. The others are averaged in, and the mean is unsound if they are the majority.", "By our own rule, a cell is partly crystallised if its cations' strongest Bragg peak is over half a perfect crystal's. Glassy ones have 0.15 to 0.4 of it, and some lie between.", "The hybrid's gaps of these glasses can miss those of real films by about 2 eV either way. Silica's is 9.9 eV against a measured 8.9 (Afanas'ev and Stesmans, 2000)."], "this_stack": {"electron_barrier_ev": 5.438, "hole_barrier_ev": 4.709, "r2scan_gap_at_one_k_point_ev": 1.369}, "mean_of_all_stacks": {"electron_barrier_ev": 5.715, "hole_barrier_ev": 4.433, "percent_with_a_gap": 90.0}, "partly_crystallised": false, "strongest_bragg_peak_of_the_cations": 0.12, "mean_atom_of_the_channel_faces": {"bonds_to_insulator_anions": 2.75, "bonds_to_insulator_cations": 0.188, "bonds_along_the_face": 0.0, "share_with_under_four_bonds": 0.0}, "largest_force_left_ev_angstrom": 0.371, "quench_ps": 13.8, "structure_from_learned_potential": {"lattice_angstrom": [[12.219, 0.0, 0.0], [0.0, 12.219, 0.0], [0.0, 0.0, 37.252]], "sites_fractional": [["In", 0.9941, 0.0103, 0.3967], ["In", 0.2552, 0.2572, 0.4042], ["In", 0.9248, 0.5327, 0.4271], ["In", 0.2486, 0.7775, 0.4159], ["In", 0.5057, 0.9721, 0.4093], ["In", 0.7504, 0.2415, 0.4135], ["In", 0.4822, 0.4963, 0.4013], ["In", 0.7437, 0.7498, 0.406], ["As", 0.1119, 0.3897, 0.375], ["As", 0.3816, 0.1161, 0.3713], ["As", 0.1289, 0.8753, 0.3666], ["As", 0.3569, 0.6388, 0.3711], ["As", 0.6288, 0.374, 0.3701], ["As", 0.8647, 0.1403, 0.3634], ["As", 0.6211, 0.866, 0.3624], ["As", 0.872, 0.6243, 0.3664], ["In", 0.0109, 0.2624, 0.3286], ["In", 0.2547, 0.0047, 0.3276], ["In", 0.0022, 0.7483, 0.3273], ["In", 0.2391, 0.494, 0.3297], ["In", 0.4999, 0.2468, 0.329], ["In", 0.7468, 1.0, 0.3265], ["In", 0.491, 0.743, 0.326], ["In", 0.7476, 0.4965, 0.3271], ["As", 0.125, 0.125, 0.287], ["As", 0.375, 0.375, 0.287], ["As", 0.125, 0.625, 0.287], ["As", 0.375, 0.875, 0.287], ["As", 0.625, 0.125, 0.287], ["As", 0.875, 0.375, 0.287], ["As", 0.625, 0.625, 0.287], ["As", 0.875, 0.875, 0.287], ["In", 0.0, 0.0, 0.246], ["In", 0.25, 0.25, 0.246], ["In", 0.0, 0.5, 0.246], ["In", 0.25, 0.75, 0.246], ["In", 0.5, 0.0, 0.246], ["In", 0.75, 0.25, 0.246], ["In", 0.5, 0.5, 0.246], ["In", 0.75, 0.75, 0.246], ["As", 0.125, 0.375, 0.205], ["As", 0.375, 0.125, 0.205], ["As", 0.125, 0.875, 0.205], ["As", 0.375, 0.625, 0.205], ["As", 0.625, 0.375, 0.205], ["As", 0.875, 0.125, 0.205], ["As", 0.625, 0.875, 0.205], ["As", 0.875, 0.625, 0.205], ["In", 0.0, 0.25, 0.164], ["In", 0.25, 0.0, 0.164], ["In", 0.0, 0.75, 0.164], ["In", 0.25, 0.5, 0.164], ["In", 0.5, 0.25, 0.164], ["In", 0.75, 0.0, 0.164], ["In", 0.5, 0.75, 0.164], ["In", 0.75, 0.5, 0.164], ["As", 0.125, 0.125, 0.123], ["As", 0.375, 0.375, 0.123], ["As", 0.125, 0.625, 0.123], ["As", 0.375, 0.875, 0.123], ["As", 0.625, 0.125, 0.123], ["As", 0.875, 0.375, 0.123], ["As", 0.625, 0.625, 0.123], ["As", 0.875, 0.875, 0.123], ["In", 0.9941, 0.0032, 0.083], ["In", 0.2464, 0.257, 0.0829], ["In", 0.9981, 0.4993, 0.083], ["In", 0.2546, 0.7449, 0.0822], ["In", 0.502, 0.9986, 0.0818], ["In", 0.7476, 0.2527, 0.0795], ["In", 0.5041, 0.4957, 0.0818], ["In", 0.7444, 0.7583, 0.0818], ["As", 0.1249, 0.3808, 0.041], ["As", 0.3701, 0.1257, 0.0449], ["As", 0.1078, 0.8595, 0.0449], ["As", 0.386, 0.6292, 0.0402], ["As", 0.6058, 0.3603, 0.0396], ["As", 0.883, 0.1252, 0.0382], ["As", 0.6233, 0.8779, 0.0361], ["As", 0.863, 0.6205, 0.0456], ["In", 0.0254, 0.2422, 0.9988], ["In", 0.2358, 0.9904, 0.0134], ["In", 0.99, 0.7285, 0.0032], ["In", 0.2546, 0.5069, 0.0022], ["In", 0.4964, 0.194, 0.9926], ["In", 0.7501, 0.0076, 0.9963], ["In", 0.4949, 0.757, 0.9939], ["In", 0.7279, 0.5019, 0.006], ["B", 0.8193, 0.6157, 0.9183], ["B", 0.7665, 0.8624, 0.8061], ["O", 0.7089, 0.1966, 0.5516], ["B", 0.8374, 0.0514, 0.7487], ["B", 0.478, 0.8702, 0.6703], ["B", 0.6917, 0.386, 0.7961], ["O", 0.3527, 0.6951, 0.891], ["B", 0.2194, 0.7635, 0.8173], ["O", 0.5477, 0.7272, 0.6053], ["O", 0.374, 0.896, 0.988], ["O", 0.3193, 0.0724, 0.883], ["O", 0.3134, 0.4834, 0.7685], ["O", 0.5261, 0.0653, 0.8345], ["O", 0.9198, 0.9037, 0.5345], ["O", 0.4137, 0.2989, 0.4837], ["O", 0.988, 0.2381, 0.649], ["O", 0.538, 0.8531, 0.5574], ["O", 0.0592, 0.6477, 0.9028], ["O", 0.2241, 0.1741, 0.5772], ["O", 0.6585, 0.3676, 0.5315], ["B", 0.3596, 0.2461, 0.5102], ["B", 0.0371, 0.9943, 0.7583], ["O", 0.9569, 0.7052, 0.6544], ["B", 0.0852, 0.9679, 0.6778], ["B", 0.9875, 0.5921, 0.8808], ["O", 0.5522, 0.4416, 0.871], ["O", 0.549, 0.988, 0.7474], ["B", 0.611, 0.7776, 0.6307], ["B", 0.1301, 0.1566, 0.4526], ["O", 0.8361, 0.1601, 0.757], ["B", 0.1611, 0.626, 0.5899], ["B", 0.3303, 0.6441, 0.5535], ["O", 0.5375, 0.0197, 0.5287], ["B", 0.0712, 0.7543, 0.9119], ["O", 0.6312, 0.6148, 0.9758], ["B", 0.2242, 0.3329, 0.8471], ["O", 0.8743, 0.372, 0.4391], ["B", 0.2531, 0.2235, 0.6934], ["O", 0.7234, 0.4918, 0.7989], ["B", 0.2125, 0.117, 0.9518], ["O", 0.7391, 0.0826, 0.8726], ["B", 0.1072, 0.4869, 0.8383], ["B", 0.252, 0.4529, 0.7978], ["B", 0.1125, 0.8668, 0.8657], ["O", 0.7198, 0.8183, 0.9394], ["O", 0.1918, 0.7515, 0.7826], ["B", 0.3232, 0.1536, 0.5934], ["B", 0.0895, 0.7946, 0.7741], ["O", 0.5083, 0.2678, 0.6434], ["O", 0.7141, 0.5834, 0.9181], ["B", 0.8515, 0.3651, 0.9643], ["B", 0.3905, 0.3849, 0.4618], ["B", 0.6133, 0.4525, 0.514], ["O", 0.7417, 0.995, 0.7429], ["B", 0.5989, 0.1459, 0.4515], ["B", 0.484, 0.0909, 0.5061], ["O", 0.7665, 0.6032, 0.4426], ["B", 0.1871, 0.6896, 0.9584], ["O", 0.0294, 0.5298, 0.641], ["O", 0.7329, 0.0085, 0.932], ["O", 0.8846, 0.8841, 0.6446], ["O", 0.2504, 0.2374, 0.8625], ["O", 0.6304, 0.0847, 0.4221], ["B", 0.4146, 0.4512, 0.7615], ["B", 0.0475, 0.2394, 0.5051], ["O", 0.0099, 0.7616, 0.5013], ["O", 0.8706, 0.4669, 0.9765], ["O", 0.134, 0.7881, 0.8412], ["O", 0.5814, 0.3051, 0.586], ["O", 0.5133, 0.4963, 0.5229], ["B", 0.9663, 0.8171, 0.6556], ["O", 0.059, 0.8617, 0.6703], ["B", 0.2798, 0.9721, 0.875], ["O", 0.6813, 0.4963, 0.488], ["O", 0.4362, 0.0993, 0.6635], ["O", 0.2084, 0.2309, 0.4581], ["O", 0.2838, 0.3637, 0.8173], ["O", 0.7373, 0.3401, 0.962], ["O", 0.1667, 0.5148, 0.5955], ["O", 0.2598, 0.1487, 0.7204], ["O", 0.8643, 0.8133, 0.7998], ["B", 0.9316, 0.0972, 0.4761], ["O", 0.4208, 0.9168, 0.6422], ["O", 0.2743, 0.2922, 0.528], ["B", 0.8707, 0.0055, 0.5355], ["O", 0.0821, 0.6863, 0.6069], ["O", 0.3453, 0.267, 0.6778], ["B", 0.9593, 0.1341, 0.6589], ["B", 0.6229, 0.7553, 0.7712], ["O", 0.4456, 0.7254, 0.4692], ["O", 0.3842, 0.4886, 0.4748], ["O", 0.1691, 0.9631, 0.8677], ["O", 0.2959, 0.397, 0.9646], ["O", 0.2924, 0.6626, 0.9508], ["O", 0.2057, 0.1795, 0.9217], ["O", 0.867, 0.8441, 0.981], ["O", 0.4057, 0.2282, 0.5909], ["B", 0.411, 0.5167, 0.5097], ["B", 0.9155, 0.2974, 0.4624], ["O", 0.3755, 0.8849, 0.4411], ["O", 0.5329, 0.5293, 0.9285], ["O", 0.4498, 0.8919, 0.7046], ["O", 0.3216, 0.749, 0.831], ["O", 0.0855, 0.9058, 0.7736], ["O", 0.6673, 0.8286, 0.795], ["O", 0.8851, 0.1901, 0.456], ["O", 0.0293, 0.6147, 0.4582], ["B", 0.3743, 0.7047, 0.9274], ["B", 0.8761, 0.9067, 0.45], ["O", 0.626, 0.3379, 0.8216], ["O", 0.6411, 0.1546, 0.759], ["O", 0.0918, 0.2432, 0.5378], ["B", 0.7777, 0.0808, 0.6383], ["O", 0.237, 0.6786, 0.5699], ["O", 0.5461, 0.7894, 0.7473], ["O", 0.1538, 0.7667, 0.4598], ["B", 0.3967, 0.0248, 0.6394], ["O", 0.572, 0.5962, 0.4464], ["O", 0.4226, 0.8866, 0.5041], ["O", 0.9391, 0.0025, 0.4533], ["O", 0.7206, 0.7927, 0.6258], ["O", 0.1328, 0.7767, 0.942], ["O", 0.0225, 0.5498, 0.8492], ["O", 0.7707, 0.96, 0.825], ["O", 0.5138, 0.0994, 0.4711], ["B", 0.5005, 0.2646, 0.6071], ["O", 0.3286, 0.5602, 0.5294], ["O", 0.7057, 0.893, 0.8809], ["B", 0.5435, 0.7083, 0.4521], ["B", 0.816, 0.7846, 0.9554], ["O", 0.1334, 0.6338, 0.9846], ["O", 0.6697, 0.166, 0.9825], ["O", 0.9854, 0.3203, 0.4905], ["O", 0.4639, 0.3, 0.9532], ["B", 0.1051, 0.4683, 0.6225], ["B", 0.2572, 0.164, 0.8893], ["B", 0.3834, 0.371, 0.9439], ["O", 0.8121, 0.0337, 0.5653], ["O", 0.8517, 0.1064, 0.6643], ["B", 0.9295, 0.835, 0.5057], ["B", 0.4944, 0.4603, 0.9021], ["B", 0.414, 0.8349, 0.4721], ["O", 0.1506, 0.2522, 0.6824], ["O", 0.9309, 0.9903, 0.748], ["B", 0.3421, 0.776, 0.8664], ["O", 0.3468, 0.8833, 0.8771], ["O", 0.8827, 0.0829, 0.5094], ["B", 0.0217, 0.6401, 0.6342], ["O", 0.1678, 0.9857, 0.702], ["O", 0.5082, 0.4235, 0.7555], ["O", 0.1434, 0.1273, 0.9806], ["O", 0.5665, 0.8057, 0.663], ["O", 0.1374, 0.3964, 0.858], ["B", 0.0883, 0.2854, 0.654], ["B", 0.7277, 0.0995, 0.9082], ["O", 0.1035, 0.0841, 0.7523], ["O", 0.6097, 0.7892, 0.4418], ["B", 0.393, 0.9876, 0.9672], ["O", 0.7404, 0.32, 0.7713], ["B", 0.6468, 0.2889, 0.5571], ["O", 0.8578, 0.8775, 0.4157], ["O", 0.4248, 0.6991, 0.5578], ["O", 0.1151, 0.1077, 0.421], ["O", 0.005, 0.7245, 0.7682], ["O", 0.5023, 0.2558, 0.8603], ["O", 0.8642, 0.6891, 0.9435], ["B", 0.737, 0.2125, 0.7628], ["B", 0.6776, 0.5639, 0.4595], ["B", 0.7574, 0.1275, 0.5755], ["O", 0.331, 0.0566, 0.6112], ["B", 0.177, 0.0744, 0.725], ["O", 0.3851, 0.3718, 0.4254], ["B", 0.6426, 0.0456, 0.7502], ["O", 0.3971, 0.1453, 0.5205], ["B", 0.5143, 0.1583, 0.8459], ["B", 0.7759, 0.884, 0.6366], ["O", 0.7567, 0.1532, 0.6111], ["B", 0.6254, 0.5791, 0.9407], ["O", 0.8422, 0.6289, 0.7781], ["O", 0.8813, 0.5791, 0.8904], ["B", 0.4991, 0.9155, 0.5303], ["O", 0.1619, 0.5125, 0.8071], ["O", 0.4849, 0.0427, 0.9631], ["B", 0.7164, 0.9048, 0.9167], ["O", 0.6482, 0.6475, 0.772], ["B", 0.5016, 0.76, 0.5741], ["B", 0.9006, 0.7225, 0.7814], ["O", 0.055, 0.1396, 0.4832], ["B", 0.734, 0.9794, 0.8581], ["O", 0.7226, 0.9827, 0.6379], ["O", 0.9244, 0.2838, 0.9579], ["B", 0.1997, 0.2367, 0.5485], ["O", 0.3947, 0.4149, 0.909], ["O", 0.6466, 0.243, 0.4574], ["O", 0.8486, 0.8456, 0.4788], ["O", 0.0356, 0.8419, 0.8918], ["B", 0.7379, 0.5897, 0.783], ["B", 0.7065, 0.2337, 0.9558], ["O", 0.4662, 0.7461, 0.9402], ["O", 0.7149, 0.2008, 0.9207], ["B", 0.561, 0.35, 0.8504], ["B", 0.0637, 0.7114, 0.4716], ["B", 0.4298, 0.2117, 0.6627], ["B", 0.518, 0.8891, 0.7339], ["O", 0.0383, 0.0568, 0.662], ["O", 0.2868, 0.0314, 0.956], ["O", 0.1252, 0.3628, 0.6307]]}, "structure_after_r2scan": {"lattice_angstrom": [[12.219, 0.0, 0.0], [0.0, 12.219, 0.0], [0.0, 0.0, 37.252]], "sites_fractional": [["In", 0.9961, 0.0105, 0.3988], ["In", 0.2463, 0.2585, 0.3989], ["In", 0.936, 0.5285, 0.4279], ["In", 0.2587, 0.7725, 0.4155], ["In", 0.498, 0.9869, 0.4073], ["In", 0.7565, 0.2529, 0.412], ["In", 0.4866, 0.497, 0.4002], ["In", 0.7522, 0.7509, 0.41], ["As", 0.1059, 0.3956, 0.3733], ["As", 0.3741, 0.1182, 0.368], ["As", 0.1293, 0.8731, 0.3687], ["As", 0.3605, 0.6369, 0.3698], ["As", 0.6338, 0.3786, 0.3689], ["As", 0.868, 0.1384, 0.3644], ["As", 0.6227, 0.866, 0.3667], ["As", 0.878, 0.6283, 0.3681], ["In", 0.0084, 0.2606, 0.3283], ["In", 0.2492, 0.9992, 0.3269], ["In", 0.0036, 0.7498, 0.3276], ["In", 0.2404, 0.4949, 0.329], ["In", 0.5027, 0.2485, 0.3293], ["In", 0.7456, 0.9989, 0.3281], ["In", 0.4962, 0.7471, 0.3269], ["In", 0.7543, 0.5036, 0.3274], ["As", 0.125, 0.125, 0.287], ["As", 0.375, 0.375, 0.287], ["As", 0.125, 0.625, 0.287], ["As", 0.375, 0.875, 0.287], ["As", 0.625, 0.125, 0.287], ["As", 0.875, 0.375, 0.287], ["As", 0.625, 0.625, 0.287], ["As", 0.875, 0.875, 0.287], ["In", 0.0, 0.0, 0.246], ["In", 0.25, 0.25, 0.246], ["In", 0.0, 0.5, 0.246], ["In", 0.25, 0.75, 0.246], ["In", 0.5, 0.0, 0.246], ["In", 0.75, 0.25, 0.246], ["In", 0.5, 0.5, 0.246], ["In", 0.75, 0.75, 0.246], ["As", 0.125, 0.375, 0.205], ["As", 0.375, 0.125, 0.205], ["As", 0.125, 0.875, 0.205], ["As", 0.375, 0.625, 0.205], ["As", 0.625, 0.375, 0.205], ["As", 0.875, 0.125, 0.205], ["As", 0.625, 0.875, 0.205], ["As", 0.875, 0.625, 0.205], ["In", 0.0, 0.25, 0.164], ["In", 0.25, 0.0, 0.164], ["In", 0.0, 0.75, 0.164], ["In", 0.25, 0.5, 0.164], ["In", 0.5, 0.25, 0.164], ["In", 0.75, 0.0, 0.164], ["In", 0.5, 0.75, 0.164], ["In", 0.75, 0.5, 0.164], ["As", 0.125, 0.125, 0.123], ["As", 0.375, 0.375, 0.123], ["As", 0.125, 0.625, 0.123], ["As", 0.375, 0.875, 0.123], ["As", 0.625, 0.125, 0.123], ["As", 0.875, 0.375, 0.123], ["As", 0.625, 0.625, 0.123], ["As", 0.875, 0.875, 0.123], ["In", 0.9962, 0.0021, 0.0824], ["In", 0.2504, 0.2527, 0.0834], ["In", 0.0014, 0.4968, 0.0837], ["In", 0.2542, 0.7447, 0.082], ["In", 0.5024, 0.9978, 0.0816], ["In", 0.7497, 0.2509, 0.0794], ["In", 0.5041, 0.494, 0.082], ["In", 0.7442, 0.7581, 0.0821], ["As", 0.1276, 0.3764, 0.0425], ["As", 0.3755, 0.1275, 0.044], ["As", 0.1065, 0.8567, 0.0438], ["As", 0.3867, 0.6275, 0.0408], ["As", 0.6062, 0.3564, 0.039], ["As", 0.8847, 0.1251, 0.037], ["As", 0.6243, 0.8764, 0.0365], ["As", 0.8674, 0.6199, 0.0466], ["In", 0.032, 0.2389, 0.999], ["In", 0.2392, 0.9887, 0.0147], ["In", 0.9872, 0.7261, 0.0012], ["In", 0.2565, 0.5012, 0.004], ["In", 0.5079, 0.1889, 0.9907], ["In", 0.7581, 0.996, 0.9968], ["In", 0.4949, 0.7542, 0.9946], ["In", 0.7254, 0.5075, 0.0097], ["B", 0.8359, 0.5743, 0.935], ["B", 0.7654, 0.8702, 0.8058], ["O", 0.726, 0.1812, 0.5537], ["B", 0.8288, 0.0603, 0.7511], ["B", 0.4801, 0.8761, 0.6711], ["B", 0.6866, 0.3933, 0.8005], ["O", 0.3476, 0.6837, 0.8927], ["B", 0.1861, 0.7593, 0.8199], ["O", 0.5402, 0.7131, 0.6075], ["O", 0.3768, 0.8941, 0.9905], ["O", 0.307, 0.0589, 0.8814], ["O", 0.3413, 0.5173, 0.7833], ["O", 0.5734, 0.0572, 0.8501], ["O", 0.9487, 0.9042, 0.5373], ["O", 0.4301, 0.2579, 0.4685], ["O", 0.9911, 0.2023, 0.6326], ["O", 0.5494, 0.835, 0.5584], ["O", 0.0657, 0.6434, 0.9055], ["O", 0.2531, 0.1743, 0.5695], ["O", 0.6946, 0.3528, 0.5312], ["B", 0.3964, 0.2223, 0.5012], ["B", 0.0266, 0.9837, 0.747], ["O", 0.9666, 0.6782, 0.6343], ["B", 0.0935, 0.9362, 0.6622], ["B", 0.9952, 0.5681, 0.8899], ["O", 0.5563, 0.4426, 0.8754], ["O", 0.5386, 0.0077, 0.7528], ["B", 0.5985, 0.7566, 0.6353], ["B", 0.1371, 0.1629, 0.4511], ["O", 0.8331, 0.1685, 0.7604], ["B", 0.2136, 0.5985, 0.5875], ["B", 0.3807, 0.6097, 0.5502], ["O", 0.5701, 0.9919, 0.5249], ["B", 0.0635, 0.7482, 0.9165], ["O", 0.6289, 0.619, 0.9799], ["B", 0.2684, 0.3438, 0.8583], ["O", 0.8807, 0.366, 0.4389], ["B", 0.2479, 0.2056, 0.6819], ["O", 0.6937, 0.5032, 0.8017], ["B", 0.2216, 0.1156, 0.9528], ["O", 0.7858, 0.0808, 0.8754], ["B", 0.1279, 0.4759, 0.8497], ["B", 0.2846, 0.477, 0.8125], ["B", 0.0866, 0.8655, 0.8689], ["O", 0.7316, 0.8056, 0.9349], ["O", 0.167, 0.7448, 0.7847], ["B", 0.3482, 0.1516, 0.5876], ["B", 0.0731, 0.7858, 0.7689], ["O", 0.5068, 0.2877, 0.64], ["O", 0.7227, 0.5749, 0.9252], ["B", 0.8681, 0.382, 0.9618], ["B", 0.4017, 0.3544, 0.4524], ["B", 0.6361, 0.4225, 0.5108], ["O", 0.7296, 0.0111, 0.7443], ["B", 0.6132, 0.1408, 0.4464], ["B", 0.522, 0.0648, 0.502], ["O", 0.7736, 0.5936, 0.4419], ["B", 0.1825, 0.6843, 0.9617], ["O", 0.0459, 0.5047, 0.6259], ["O", 0.7555, 0.9971, 0.9326], ["O", 0.8804, 0.8465, 0.6486], ["O", 0.2993, 0.2423, 0.8681], ["O", 0.6201, 0.1116, 0.411], ["B", 0.4305, 0.4729, 0.7699], ["B", 0.07, 0.2505, 0.5023], ["O", 0.0411, 0.7618, 0.5053], ["O", 0.8561, 0.496, 0.9658], ["O", 0.0997, 0.7957, 0.8411], ["O", 0.6081, 0.3058, 0.5861], ["O", 0.5277, 0.4401, 0.5174], ["B", 0.9719, 0.7845, 0.6451], ["O", 0.0702, 0.8292, 0.6551], ["B", 0.2534, 0.9633, 0.8777], ["O", 0.6961, 0.4756, 0.4849], ["O", 0.4536, 0.1106, 0.6582], ["O", 0.2065, 0.2466, 0.454], ["O", 0.3311, 0.3949, 0.8322], ["O", 0.7681, 0.3291, 0.9684], ["O", 0.2086, 0.4864, 0.5908], ["O", 0.2578, 0.1242, 0.7065], ["O", 0.856, 0.8096, 0.799], ["B", 0.9488, 0.0973, 0.479], ["O", 0.4333, 0.9236, 0.6414], ["O", 0.3172, 0.2779, 0.519], ["B", 0.8962, 0.0039, 0.5389], ["O", 0.1314, 0.6625, 0.601], ["O", 0.3366, 0.2636, 0.6696], ["B", 0.9672, 0.0996, 0.6453], ["B", 0.6113, 0.7727, 0.7734], ["O", 0.4475, 0.7122, 0.4637], ["O", 0.3956, 0.451, 0.4704], ["O", 0.1428, 0.9627, 0.871], ["O", 0.3021, 0.3862, 0.9684], ["O", 0.2877, 0.6632, 0.953], ["O", 0.2202, 0.1797, 0.923], ["O", 0.863, 0.8508, 0.981], ["O", 0.4364, 0.2194, 0.5852], ["B", 0.4293, 0.475, 0.5048], ["B", 0.9236, 0.2933, 0.4629], ["O", 0.3832, 0.8811, 0.441], ["O", 0.535, 0.5319, 0.9324], ["O", 0.4599, 0.9193, 0.7039], ["O", 0.2848, 0.7366, 0.8353], ["O", 0.0794, 0.8914, 0.758], ["O", 0.6623, 0.8457, 0.7955], ["O", 0.8974, 0.185, 0.4582], ["O", 0.0245, 0.6138, 0.4633], ["B", 0.3699, 0.7006, 0.9289], ["B", 0.8929, 0.9047, 0.4543], ["O", 0.6308, 0.3368, 0.8267], ["O", 0.6388, 0.1684, 0.7674], ["O", 0.1301, 0.2655, 0.5316], ["B", 0.7733, 0.046, 0.639], ["O", 0.3018, 0.6484, 0.5727], ["O", 0.5367, 0.8091, 0.7489], ["O", 0.1728, 0.7455, 0.4602], ["B", 0.4117, 0.0312, 0.6365], ["O", 0.5789, 0.581, 0.4469], ["O", 0.4441, 0.8653, 0.5029], ["O", 0.958, 0.9996, 0.457], ["O", 0.7107, 0.7598, 0.6335], ["O", 0.1207, 0.7718, 0.9478], ["O", 0.0304, 0.5188, 0.8592], ["O", 0.7819, 0.9679, 0.8239], ["O", 0.5505, 0.0652, 0.4663], ["B", 0.5194, 0.2689, 0.6042], ["O", 0.3576, 0.5313, 0.5255], ["O", 0.7197, 0.897, 0.879], ["B", 0.5532, 0.6936, 0.453], ["B", 0.8205, 0.7809, 0.9561], ["O", 0.1321, 0.6232, 0.9873], ["O", 0.6805, 0.1577, 0.9802], ["O", 0.9965, 0.3241, 0.4894], ["O", 0.4653, 0.2899, 0.9507], ["B", 0.1263, 0.4404, 0.6111], ["B", 0.2734, 0.1612, 0.891], ["B", 0.3855, 0.3655, 0.9455], ["O", 0.8358, 0.0254, 0.5692], ["O", 0.8647, 0.074, 0.6576], ["B", 0.9585, 0.833, 0.5092], ["B", 0.4966, 0.4638, 0.906], ["B", 0.4256, 0.8231, 0.4698], ["O", 0.1443, 0.225, 0.6694], ["O", 0.917, 0.9931, 0.7499], ["B", 0.3147, 0.7631, 0.8698], ["O", 0.3101, 0.8682, 0.8824], ["O", 0.9054, 0.0831, 0.5133], ["B", 0.0484, 0.6158, 0.6205], ["O", 0.1723, 0.9596, 0.687], ["O", 0.511, 0.4301, 0.7568], ["O", 0.1485, 0.1246, 0.9806], ["O", 0.5488, 0.7895, 0.6663], ["O", 0.1708, 0.3895, 0.8686], ["B", 0.0881, 0.2546, 0.6392], ["B", 0.7765, 0.0902, 0.9113], ["O", 0.0901, 0.0657, 0.7328], ["O", 0.6258, 0.773, 0.4484], ["B", 0.3994, 0.9834, 0.9691], ["O", 0.7436, 0.332, 0.7762], ["B", 0.6727, 0.2791, 0.5577], ["O", 0.8613, 0.8825, 0.4204], ["O", 0.4816, 0.6564, 0.5502], ["O", 0.1229, 0.1086, 0.4202], ["O", 0.9858, 0.7174, 0.7642], ["O", 0.5362, 0.2493, 0.8721], ["O", 0.8757, 0.6837, 0.9521], ["B", 0.737, 0.2236, 0.7683], ["B", 0.687, 0.549, 0.4583], ["B", 0.7636, 0.1079, 0.5782], ["O", 0.3465, 0.0588, 0.6078], ["B", 0.1737, 0.0497, 0.7091], ["O", 0.39, 0.3597, 0.4161], ["B", 0.6341, 0.0624, 0.7552], ["O", 0.4421, 0.1302, 0.5157], ["B", 0.5535, 0.1513, 0.8592], ["B", 0.7708, 0.8491, 0.6428], ["O", 0.7323, 0.115, 0.6131], ["B", 0.6299, 0.5788, 0.9446], ["O", 0.8213, 0.6275, 0.777], ["O", 0.8982, 0.5442, 0.9041], ["B", 0.5216, 0.8922, 0.5286], ["O", 0.1828, 0.5161, 0.82], ["O", 0.4939, 0.0344, 0.9648], ["B", 0.7325, 0.898, 0.9148], ["O", 0.6287, 0.6632, 0.7755], ["B", 0.5227, 0.7351, 0.5725], ["B", 0.8848, 0.7182, 0.7797], ["O", 0.0717, 0.1441, 0.4835], ["B", 0.7541, 0.9854, 0.8582], ["O", 0.7192, 0.9492, 0.6445], ["O", 0.9626, 0.3301, 0.9588], ["B", 0.2357, 0.2391, 0.5408], ["O", 0.3949, 0.4213, 0.9121], ["O", 0.6662, 0.2284, 0.4589], ["O", 0.8767, 0.8378, 0.4825], ["O", 0.021, 0.8344, 0.8974], ["B", 0.7155, 0.5983, 0.7847], ["B", 0.744, 0.2229, 0.9594], ["O", 0.4618, 0.744, 0.9409], ["O", 0.7899, 0.1878, 0.9276], ["B", 0.5737, 0.3485, 0.8573], ["B", 0.0792, 0.7037, 0.4745], ["B", 0.4325, 0.2213, 0.6572], ["B", 0.5144, 0.911, 0.7358], ["O", 0.0459, 0.0214, 0.6444], ["O", 0.2953, 0.0301, 0.9575], ["O", 0.1275, 0.3315, 0.6164]]}, "definitions": "The barrier for holes is the channel's valence edge less the insulator's, and that for electrons is the insulator's conduction edge less the channel's. By our own rule, the glass's valence edge passes over one filled level for every 20 anions, which in oxides usually puts it 0.2 to 0.7 eV under the highest, and with nitrogen can put it further. Its conduction edge passes over up to as many empty levels that are spread over fewer than ten atoms.", "run_times": ["r²SCAN and HSE06 on the channel's crystal in our DFT code (8 atoms): 52 s on 16 vCPUs (AMD EPYC).", "melt, quench and vibrations of the glass with PET-MAD, 6 runs (130 atoms): 1,594 to 1,760 s each on 4 vCPUs (Intel Xeon).", "r²SCAN relaxation of the glass in our DFT code, 6 runs (130 atoms): 505 to 1,236 s each on 16 vCPUs (AMD EPYC, Intel Xeon).", "levels of the glass in our DFT code, once with HSE06 and twice with dielectric-dependent PBE0, 6 runs (130 atoms): 222 to 370 s each on 16 vCPUs (AMD EPYC, Intel Xeon).", "melt and quench of the insulator on the channel with PET-MAD, 10 runs (295 atoms): 1,273 to 2,359 s each on 16 vCPUs (AMD EPYC, Intel Xeon).", "r²SCAN relaxation of the stack in our DFT code, 10 runs (295 atoms): 361 to 759 s each on 16 vCPUs (Intel Xeon)."]}